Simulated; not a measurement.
{"formula": "Fe2Ni7", "space_group": "P-62m", "property": "magnetic moments under pressure", "method": {"name": "r²SCAN, from cells of slightly less and more volume with the shape and atoms relaxed, at 0 K", "program": "dft", "known_error": "In our tests of r²SCAN on three strongly magnetic metals, the net moment's fall with pressure was within 12% of the measured one in two of them, but three times too small in YFe₂, and in 29 crystals whose d ln m/d ln V was 1 or more, another meta-GGA found no magnetic order in half, and typically differed by a factor of two in the rest."}, "notes": ["The remaining notes are on the crystal's structure and ground state.", "r²SCAN puts the magnetic metals Cr, Fe and Co too low in energy beside many of their compounds, so one that has been made can seem unstable, most of all where that element is among its competing phases.", "r²SCAN can give a metal moments that are too large, or that the real one lacks, and can choose the wrong order."], "caution": "The crystal's structure or ground state is in some doubt; see the notes after the results.", "structure": {"cell": {"a": 6.796, "c": 2.443}, "sites": [["Fe", "2c", "1/3", "2/3", 0], ["Ni", "1b", 0, 0, 0.5], ["Ni", "3f", 0.3059, 0, 0], ["Ni", "3g", 0.6418, 0, 0.5]], "relaxed_in": "r²SCAN", "starting_structure": "a calculated one from the Alexandria database"}, "values": {"log_moment_slope_with_log_volume": 0.63, "hydrostatic_bulk_modulus_GPa": 206}, "ground_state": {"method": "r²SCAN", "program": "dft", "energy_above_hull_meV_per_atom": 110, "magnetic_order": "ferromagnetic"}, "notes_on_the_results": {"notes": ["With 2% less and more volume (steps of 0.02 in ln V), and the shape and atoms relaxed, in the same magnetic order, the pressure changes by +4.32 and −3.92 GPa, which is a bulk modulus of 206 GPa. Each 1% of volume changes a by 0.31% and c by 0.37%.", "The integral of the spin density's size, which is 1.37 μB per atom, changes by −1.26% when squeezed and by +1.26% when stretched, so d ln m/d ln V is 0.63. The net moment changes by −0.110 and +0.111 μB per formula unit.", "The remaining notes are on the crystal's structure and ground state.", "Another structure of this formula, one from Alexandria in space group P-31m, lies 31 meV per atom below the crystal."]}, "run_times": {"this_property": ["r²SCAN relaxation in a fixed cell, 5 runs (9 atoms, 1,280 k-points, spin-polarised): from 31 s (2 steps) to 49 s (3 steps) on 16 vCPUs (AMD EPYC), summing to 3.3 min."]}}